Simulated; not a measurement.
{"formula": "Ba2HfO4", "space_group": "I4/mmm", "property": "surface energy and band edges", "of": {"face": "(1 0 0)", "termination": "Ba2HfO4, with Ba2HfO4 at 2.08 Å beneath it as cut"}, "method": {"name": "r²SCAN on a slab, with HSE06 for the band edges that are marked so", "program": "dft", "known_error": "In our tests on ten faces, ionisation energies were on average 0.4 eV off in HSE06 and 0.8 in r²SCAN, and up to 1.1 and 1.7 too low (MgO), and seven faces' affinities 0.3 and 0.4 eV off on average, and up to 0.9 and 1.2; the surface energy is untested."}, "notes": ["The band edges are the crystal's own, and leave out the face's states in the gap.", "The cut breaks 21.4 Ba–O (2.88 to 2.95 Å) and 3.6 Hf–O (2.08 Å) bonds per nm², for the two new faces together.", "The slab is bare and stoichiometric. A learned potential (PET-OMat) chose its cut and starting positions, from which r²SCAN relaxed it, with its middle held. A reconstruction may have been missed.", "The values leave out spin–orbit coupling.", "The remaining notes are on the crystal's structure and ground state.", "The gap in r²SCAN is typically 20 to 30% too narrow, by our tests."], "caution": "Some of these results are doubtful; see the notes after them.", "structure": {"cell": {"a": 4.166, "c": 13.482}, "sites": [["Ba", "4e", 0, 0, 0.3524], ["Hf", "2a", 0, 0, 0], ["O", "4c", 0, 0.5, 0], ["O", "4e", 0, 0, 0.1561]], "relaxed_in": "r²SCAN", "starting_structure": "a calculated one from the Materials Project", "slab": {"atoms": 56, "thickness_A": 16.7, "surface_cell": {"a": 4.17, "b": 13.48, "gamma": 90.0}}}, "values": {"surface_energy_J_per_m2": 1.02, "ionisation_energy_eV": 4.23, "electron_affinity_eV": 0.4, "ionisation_energy_hse06_eV": 4.88, "electron_affinity_hse06_eV": 0.03, "gap_at_face_eV": 3.15, "filled_surface_states_above_valence_top_eV": 0.35, "empty_surface_states_below_conduction_bottom_eV": 0.35, "tensile_surface_stress_averaged_over_directions_N_per_m": 1.5, "outer_atoms_move_out_from_slab_middle_A": {"O": {"least": -0.28, "greatest": 0.05}, "Hf": -0.14, "Ba": -0.13}}, "ground_state": {"method": "r²SCAN", "program": "dft", "energy_above_hull_meV_per_atom": 0, "magnetic_order": "none"}, "notes_on_the_results": {"notes": ["The lowest of the face's empty states lies only 0.74 eV under the vacuum level, and so may reach well outside the face."]}, "run_times": {"this_property": ["The learned potential PET-OMat, first guess at the structure, which DFT may not use (7 atoms): 8 s on 4 vCPUs (AMD EPYC).", "The learned potential PET-OMat, screening and relaxations of candidate slabs, 2 runs (at most 128 atoms): 31 s (1 face) and 3.5 min (13 faces) on 16 vCPUs.", "r²SCAN relaxation in a fixed cell, 2 runs (16 k-points, cell with vacuum): 6 s (14 atoms, 4 steps) and 23 s (21 atoms, 3 steps) on 4 vCPUs.", "r²SCAN relaxation in a fixed cell, 2 runs (8 k-points, cell with vacuum): 20 s (35 atoms, 5 steps) and 33 s (56 atoms, 8 steps) on 16 vCPUs (AMD EPYC).", "r²SCAN single point, 7 runs: from 8 s (14 atoms, 9 k-points, cell with vacuum) to 44 s (35 atoms, 10 k-points, cell with vacuum) on 4 vCPUs, summing to 2.1 min.", "r²SCAN single point (56 atoms, 10 k-points, cell with vacuum): 19 s on 16 vCPUs (AMD EPYC).", "r²SCAN single point with band energies, 2 runs (cell with vacuum): 14 s (21 atoms, 25 k-points, bands at 23 k-points) and 57 s (56 atoms, 10 k-points, bands at 21 k-points) on 16 vCPUs (AMD EPYC).", "r²SCAN single point with band energies (7 atoms, 75 k-points, bands at 1 k-point): 6 s on 4 vCPUs (Intel Xeon).", "HSE06 single point with band energies (7 atoms, 75 k-points, bands at 6 k-points): 11 s on 16 vCPUs (AMD EPYC).", "HSE06 single point, 2 runs (cell with vacuum): 24 s (14 atoms, 9 k-points) and 4.6 min (35 atoms, 3 k-points) on 16 vCPUs (AMD EPYC).", "Together these used 3.3 vCPU-hours.", "These runs were for 2 cuts of its faces together."]}}